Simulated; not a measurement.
{"formula": "K3Pb2Cl8", "space_group": "P-1", "property": "orbital make-up of the electronic states", "method": {"name": "r²SCAN+rVV10, with Löwdin's projections of the states", "program": "our DFT code", "known_error": "In our tests on 61 crystals, our DFT code and VASP agreed within 0.05 eV on a centre and 1 point on a share nine times in ten, but another choice of orbitals often changes a share by 10 to 60% of itself, and typically moves a centre by 0.1 eV, or by 0.3 for an early metal's d and 0.7 for a metal's p."}, "notes": ["Our DFT code projects the states on free atoms' orbitals, made orthogonal by Löwdin's method, and our own script averages over energy, so counts and shares are approximate.", "A shell's centre is the mean energy of the middle 80% of its filled states, over all its element's atoms, and its marks are the means around their 10% and 90% points. Its count includes its share of the bonds, so a formally empty shell has one too.", "Energies are from the valence-band top, and states are counted down to −17 eV. A shell may have gaps between its marks, so its centre is a mean and needn't be a level. Weight in a distant band can pull a mark far out, and the centre too.", "The shares of the highest filled and the lowest empty state are means over any states that are degenerate with them. Those within 0.3 eV can differ, since a flatter band nearby can outweigh that state.", "The rest of the states lies in shells that aren't named, such as most elements' outer s, or in no orbital, as between the atoms. Most metals' empty p shells aren't projected on, so their neighbours' counts and shares take in part of that weight.", "These states are calculated without spin–orbit coupling, which would split Pb 6p.", "The remaining notes are on the crystal's structure and ground state.", "r²SCAN+rVV10 can choose the wrong magnetic order, or give one to a crystal that really has none."], "caution": "The crystal's structure or ground state is in some doubt; see the notes after the results.", "structure": {"cell": {"a": 8.508, "b": 8.82, "c": 8.733, "alpha": 60.51, "beta": 60.46, "gamma": 62.06}, "sites": [["K", "1a", 0, 0, 0], ["K", "1d", 0.5, 0, 0], ["K", "1g", 0, 0.5, 0.5], ["Pb", "1c", 0, 0.5, 0], ["Pb", "1e", 0.5, 0.5, 0], ["Cl", "2i", 0.2159, 0.2877, 0.785], ["Cl", "2i", 0.231, 0.2845, 0.2174], ["Cl", "2i", 0.2358, 0.7115, 0.7896], ["Cl", "2i", 0.2689, 0.7325, 0.2156]], "relaxed_in": "r²SCAN+rVV10", "starting_structure": "a calculated one from the Materials Project"}, "values": {"filled_shells": {"K 3p": {"electrons_per_atom": 6.0, "centre_eV": -11.9, "lower_mark_eV": -12.0, "upper_mark_eV": -11.8}, "Pb 6s": {"electrons_per_atom": 1.8, "centre_eV": -6.32, "lower_mark_eV": -8.8, "upper_mark_eV": -0.3}, "Pb 6p": {"electrons_per_atom": 1.3, "centre_eV": null, "lower_mark_eV": null, "upper_mark_eV": -2.3}, "Cl 3p": {"electrons_per_atom": 5.6, "centre_eV": -1.84, "lower_mark_eV": -3.1, "upper_mark_eV": -1.0}}, "shares_within_0.3_eV_of_the_valence_band_top_percent": {"Cl 3p": 76, "Pb 6s": 22, "the rest": 2}, "shares_within_0.3_eV_of_the_conduction_band_bottom_percent": {"Cl 3p": 70, "Pb 6s": 27, "the rest": 2}, "shares_of_the_highest_filled_state_percent": {"Cl 3p": 72, "Pb 6s": 27, "the rest": 1}, "shares_of_the_lowest_empty_state_percent": {"Cl 3p": 70, "Pb 6s": 27, "the rest": 3}}, "ground_state": {"method": "r²SCAN+rVV10", "program": "our DFT code", "energy_above_hull_meV_per_atom": 107, "magnetic_order": "antiferromagnetic", "kind_of_order_is_decided_in_this_method": false}, "notes_on_the_results": {"notes": ["Part of Pb 6p lies far down, among the s bands, which pull its lower mark down to −14.4 eV, and can pull its centre too, which comes out at −4.95 eV, so neither is given as a value.", "The highest energy at which K 3p holds most of the states is −11.66 eV, and the next band begins 4.20 eV above that.", "The remaining notes are on the crystal's structure and ground state.", "The magnetic order is undecided, since the lowest states are too close to rank with confidence. The spins lie 8.5 Å or more apart and hardly couple, so they would be paramagnetic at all but the lowest temperatures.", "The gap depends on the order: in r²SCAN+rVV10 and on the same k-points, another state, with a net moment of 1.0 μB per formula unit, has a gap that is 0.14 eV narrower.", "In r²SCAN+rVV10, a gap as narrow as this crystal's is often half the real one, or less.", "By the formula's charges, its Pb has a partly filled s shell, so in the real crystal those ions may split into two valences, and have no moments. In our tests the lowest forms of BaBiO₃, SrBiO₃ and BiO₂ had two Bi sites and no moments."]}, "run_times": {"this_property": ["Our DFT code, r²SCAN+rVV10 single point with density of states (26 atoms, 48 k-points, 245-point k-mesh for the density of states, spin-polarised): 17 min on 16 vCPUs (AMD EPYC)."]}}